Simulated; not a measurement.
{"formula": "RbK2Au3P2", "space_group": "R-3m", "property": "relaxed structure and formation energy", "method": {"name": "r²SCAN+rVV10", "program": "dft"}, "notes": ["A learned potential took the relaxation's first steps, and DFT finished it. No distortion of lower symmetry was looked for, except any that an order of spins or orbitals brings, so the crystal may be unstable against one.", "The values with spin–orbit coupling rest on a further run, with no atom moved. All the others leave it out.", "The hull is built from a list of measured and predicted phases of these elements, in the same method. Most of those were relaxed by a learned potential and then loosely by DFT, which in a few left the potential's cell as it was.", "In our tests the cohesive energies of 22 transition metals missed by 0.4 eV per atom on average, and a compound carries its elements' errors in proportion.", "The formation energy is relative to bcc Rb, bcc K, fcc Au and black P (measured enthalpies usually start from red P or else from white P, which lies higher).", "Our list of phases has no other structure of this formula, so none was compared.", "The gap in r²SCAN+rVV10 is typically 20 to 30% too narrow, by our tests.", "With spin–orbit coupling a gap in r²SCAN+rVV10 is usually too narrow, so it needn't be nearer the real one than the gap without."], "values": {"formation_energy_eV_per_atom": -0.557, "energy_above_hull_meV_per_atom": 0, "cohesive_energy_eV_per_atom": 3.21, "band_gap_eV": 1.32, "gap_is_direct": true, "least_direct_gap_eV": 1.32, "density_g_per_cm3": 6.42, "volume_Å3_per_atom": 26.4, "magnetic_order": "none", "formation_energy_with_spin_orbit_eV_per_atom": -0.554, "band_gap_with_spin_orbit_eV": 1.07, "least_direct_gap_with_spin_orbit_eV": 1.07, "dimensions_of_bonding": 3, "is_polar": false, "nearest_neighbours_Å": {"Au–P": 2.4, "K–P": 3.22, "Rb–Au": 3.73}, "neighbours": {"Rb": "6 Au at 3.73 Å, 6 K at 3.85 Å and 6 P at 3.88 Å", "K": "4 P (1 at 3.22 and 3 at 3.52 Å), 1 K at 3.44 Å, 6 Au at 3.50 Å and 3 Rb at 3.85 Å", "Au": "2 P at 2.40 Å (180° apart), 4 Au at 3.04 Å, 4 K at 3.50 Å and 2 Rb at 3.73 Å", "P": "3 Au at 2.40 Å, 4 K (1 at 3.22 and 3 at 3.52 Å) and 3 Rb at 3.88 Å"}, "lowest_mixture_of_other_formulas": [{"formula": "K3Au3P2", "space_group": "R-3m", "share_of_atoms": 0.667, "formation_energy_eV_per_atom": -0.541, "structure_is_by_analogy": true}, {"formula": "Rb3Au3P2", "space_group": "R-3m", "share_of_atoms": 0.333, "formation_energy_eV_per_atom": -0.55, "structure_is_by_analogy": true}], "energy_above_that_mixture_meV_per_atom": -13}, "structure": {"cell": {"a": 6.089, "c": 19.733}, "sites": [["Rb", "3a", 0, 0, 0], ["K", "6c", 0, 0, 0.4128], ["Au", "9d", 0.5, 0, 0.5], ["P", "6c", 0, 0, 0.2498]], "relaxed_in": "r²SCAN+rVV10", "before_relaxation": {"source": "a calculated one, made by putting other elements into a structure from the Materials Project or the Crystallography Open Database and relaxing it with the learned potential PET-OMat", "space_group": "R-3m", "cell": {"a": 6.4, "c": 19.541}, "sites": [["Rb", "3a", 0, 0, 0], ["K", "6c", 0, 0, 0.411], ["Au", "9d", 0.5, 0, 0.5], ["P", "6c", 0, 0, 0.2454]]}}, "notes_on_the_results": {"notes": ["The relaxed crystal is itself among the listed phases, one from OQMD.", "No moments survive from a start with parallel spins.", "The band gap is direct, at the zone-boundary point k = (0, 0, 1.5). Here k is in the reciprocal axes of the conventional cell."], "on_the_method": {"known_error": "On compounds with a large volume per atom in our tests, it missed measured formation enthalpies by 0.06 eV per atom and volumes by 1.7% on average. Its competing phases and elements may have used any of our builds. Put on one zero, their energies agreed within 0.13 meV per atom in nine of ten, but about one magnetic run in fifty ended in another state."}}, "run_times": {"relaxation_and_ground_state": ["The learned potential PET-MAD, first guess at the structure, which DFT may not use (8 atoms): 13 s on 4 vCPUs (AMD EPYC).", "r²SCAN+rVV10 single point, 3 runs (8 atoms): from 3 s (36 k-points) to 8 s (196 k-points) on 4 vCPUs (Intel Xeon 6975P-C), summing to 16 s.", "r²SCAN+rVV10 relaxation (8 atoms, 50 k-points, 6 steps): 15 s on 4 vCPUs (Intel Xeon Platinum 8488C).", "r²SCAN+rVV10 single point with band energies, 2 runs (8 atoms, 4×4×4 k-mesh): 4 s (bands at 12 k-points) and 18 s (bands at 48 k-points) on 4 vCPUs (Intel Xeon).", "r²SCAN+rVV10+SOC single point with band energies, 2 runs (8 atoms, 36 k-points): 7 s (bands at 7 k-points) and 14 s (with a search for the band edges over many further k-points) on 4 vCPUs (AMD EPYC 9R45).", "Together these used 5.8 vCPU-minutes."]}}